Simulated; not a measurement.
{"material": "amorphous SiO₂/largely crystalline HfO₂ with an oxide layer of 50% Ge and 50% Ti", "family": "dipole layers between amorphous silica and largely crystalline hafnia", "design": {"dopant": "Ge", "codopant": "Ti", "share": 50}, "added_cations_1e14_per_cm2": {"Ge": 3.63, "Ti": 3.63}, "method": "Learned potentials made this structure. NEP89 quenched the two films, and PET-MAD relaxed them, and then, with every mass set to 25 u, melted the middle of the stack at 5000 K, held it at 3200 K for 4.5 ps, cooled it to 1400 K in 9 ps and then to 100 K, and relaxed it. r²SCAN at 500 eV (PAW, Γ point, dipole correction) then relaxed it for up to 12 steps, towards 0.12 eV/Å. Atoms tagged 0 stayed where the potentials put them, and those tagged 2 moved as one body. The undoped stacks' and crystalline oxides' values were calculated beforehand in the DFT code, with the same PAW files. A threshold shift is the vacuum step of a blank, which is the same stack with a layer of HfO₂, less this stack's.", "check_against_measurements": "This method missed its check: for six elements, differences between mean shifts were 0.32 V off, where 0.25 was allowed and predicting no change gives 0.44. That supports a large change's direction, and not its size. The other quantities are unchecked. No measured shift was compared for Ge. Measured with Ti alone, in other stacks: about +0.25 V for 1 nm of its oxide (Maeng et al., Applied Physics Letters 96, 082905, 2010).", "limits": "There is no silicon channel, gate metal or fixed charge, and the layer was put at the interface by hand. The potentials have no explicit long-range electrostatics. PET-MAD's energies favour large dipoles more than r²SCAN's do, so it probably exaggerates differences between layers. The slab's free faces can set its gap. The melt's height is fixed by an assumed volume for each oxide, which the added thickness mostly repeats.", "note": "This is one small glass. Its step scatters from glass to glass by 0.6 to 1.2 V, depending on the layer, so only the mean of many is a prediction. A state's shares are as the DFT code divides it among the atoms, and another division would give other shares.", "zero_of_the_shifts": "The blank only adds HfO₂ to HfO₂, which should shift nothing, yet its vacuum step lies 0.26 ± 0.05 V from that of the stack with no layer, for an unknown cause. So the zero of these shifts is unsure by about that much, and those from the blank were mostly more negative than the measured ones. This layer's mean shift is negative from the blank and positive from the stack with no layer, so the calculation doesn't show which way it moves a threshold.", "threshold_shift_of_all_cells_V": {"mean": -0.12, "standard_error": 0.07, "cells": 124, "mean_from_the_stack_with_no_layer": 0.134}, "r2SCAN": {"vacuum_step_hafnia_less_silica_eV": -2.133, "slab_gap_eV": 3.595, "highest_filled_state_shares": {"O": 0.95, "Si": 0.01, "Hf": 0.01, "Ge": 0.01, "Ti": 0.02}, "lowest_empty_state_shares": {"O": 0.21, "Si": 0.0, "Hf": 0.05, "Ge": 0.02, "Ti": 0.72}, "threshold_shift_V": 0.632, "largest_force_left_eV_per_angstrom": 0.084, "dopants": {"Ge": {"effective_coordination_number": 3.92, "oxygen_bond_angstrom": 1.744, "share_of_its_oxygens_on_Si": 0.23, "share_of_its_oxygens_on_Hf": 0.46}, "Ti": {"effective_coordination_number": 4.16, "oxygen_bond_angstrom": 1.845, "share_of_its_oxygens_on_Si": 0.29, "share_of_its_oxygens_on_Hf": 0.59}}, "Si_O_Si_bridges": 41, "oxygens_on_one_Si": 14, "O_O_bonds": 0}, "structure_from_the_learned_potentials": {"cell_angstrom": [10.5, 10.5, 29.0], "elements": "O Si O O O O Si O O O Si O O O Si O O Si O Si O Si O O O Si O Si Si O Si Si O O O O Si O O O O O Si O O O O O Si Si Si Si O O O O O O O O Si O O Si Si Si O O Si O Si O O Hf O Hf Hf Hf Hf O Hf O Hf Hf O O Hf O Hf O Hf O Hf O O Hf O O O Hf O Hf O O O O O O O O O O Hf O O O O O O O O O O O Hf Hf Hf O Hf O O Hf O O O O Hf O Hf O Hf O O O O Ge O Ge O O O Ti O O Ti O O O O O Ti Ti O O O Ge Ge O", "tags": "010100001001101001000101011101000010001111011110110101011011111010010011112211221221121212112222111112212221122121222111122212211112121112222121111111111111111111111111", "positions_angstrom": [[2.121, 7.28, 5.265], [6.008, 9.134, 9.885], [10.264, 1.556, 8.0], [2.551, 8.738, 14.678], [2.691, 8.242, 7.754], [8.355, 8.876, 6.82], [4.831, 10.38, 6.149], [0.05, 10.174, 6.039], [1.34, 3.323, 12.67], [6.27, 8.581, 8.388], [0.687, 0.964, 6.776], [1.086, 7.832, 12.602], [0.938, 2.496, 10.232], [10.127, 7.461, 5.636], [0.599, 7.112, 11.234], [0.096, 8.623, 8.052], [5.405, 4.219, 6.415], [5.774, 4.548, 9.909], [1.073, 3.748, 7.605], [0.381, 2.865, 8.759], [3.674, 9.359, 5.57], [8.616, 3.805, 10.116], [3.021, 3.514, 5.742], [9.15, 0.59, 19.507], [0.8, 4.905, 5.281], [4.559, 5.777, 18.86], [4.774, 3.269, 13.028], [1.606, 9.132, 13.425], [0.868, 6.426, 5.849], [5.696, 2.883, 10.101], [1.425, 3.586, 6.03], [3.498, 0.993, 8.371], [4.831, 1.484, 5.675], [4.603, 10.494, 7.741], [6.419, 0.226, 9.876], [6.742, 6.724, 6.658], [9.913, 8.779, 6.59], [4.023, 2.496, 7.973], [3.212, 0.759, 9.938], [9.407, 3.725, 11.544], [8.304, 0.606, 14.173], [8.104, 2.307, 9.701], [6.857, 8.356, 6.902], [3.141, 5.274, 13.16], [0.964, 5.562, 11.577], [9.743, 4.046, 9.02], [4.782, 5.069, 11.072], [1.055, 6.288, 7.468], [1.597, 4.905, 12.881], [4.634, 4.829, 12.658], [1.317, 7.613, 8.357], [8.643, 0.708, 12.606], [0.813, 2.128, 5.627], [9.562, 7.362, 10.903], [2.126, 0.716, 7.519], [1.868, 1.423, 17.064], [0.29, 9.684, 14.259], [6.137, 9.443, 5.906], [7.344, 1.502, 11.967], [1.51, 7.449, 9.938], [3.616, 10.299, 11.2], [10.09, 1.374, 12.292], [3.147, 3.462, 15.596], [5.452, 5.758, 7.028], [6.801, 1.686, 10.428], [3.242, 7.932, 6.237], [4.287, 6.706, 6.421], [4.482, 9.1, 10.516], [4.372, 2.923, 6.43], [5.309, 5.519, 8.635], [0.192, 2.724, 11.681], [6.861, 8.155, 10.852], [0.753, 7.712, 19.6], [7.188, 7.399, 17.663], [2.633, 3.572, 21.714], [4.383, 4.986, 22.2], [2.516, 3.788, 19.59], [6.878, 10.029, 15.002], [4.383, 10.233, 22.213], [6.138, 6.098, 21.919], [5.854, 10.128, 18.757], [9.632, 3.568, 21.718], [0.883, 4.984, 22.2], [0.41, 6.289, 18.241], [0.857, 4.604, 17.03], [2.633, 0.846, 21.917], [6.119, 3.198, 19.522], [4.382, 8.86, 23.685], [2.583, 8.49, 19.706], [7.879, 3.611, 23.672], [3.58, 8.432, 16.341], [10.434, 9.472, 17.427], [9.634, 2.318, 23.302], [2.632, 8.82, 21.73], [4.38, 3.614, 23.671], [0.884, 10.232, 22.213], [7.576, 9.006, 19.053], [5.898, 3.257, 17.515], [6.534, 1.344, 19.472], [2.64, 5.356, 15.997], [5.41, 8.462, 17.613], [7.885, 4.984, 22.203], [0.883, 6.418, 23.731], [10.207, 7.147, 15.86], [4.384, 1.175, 23.73], [6.13, 3.574, 21.716], [6.131, 8.821, 21.73], [0.906, 5.059, 19.86], [5.146, 8.915, 15.105], [0.884, 1.174, 23.732], [0.886, 3.612, 23.67], [9.085, 7.041, 18.374], [2.634, 7.565, 23.309], [3.795, 2.29, 19.439], [7.889, 6.418, 23.733], [9.633, 0.841, 21.922], [6.135, 0.846, 21.919], [7.955, 3.826, 19.9], [6.794, 0.488, 16.886], [0.372, 2.516, 15.137], [3.897, 7.082, 19.456], [9.634, 6.096, 21.915], [9.631, 8.818, 21.728], [4.383, 6.419, 23.729], [2.568, 0.818, 18.793], [7.882, 10.232, 22.215], [6.134, 2.322, 23.3], [5.681, 5.778, 13.4], [9.535, 2.485, 19.622], [4.159, 10.037, 19.998], [1.167, 10.159, 20.019], [2.634, 2.322, 23.299], [8.161, 8.924, 16.122], [2.632, 6.098, 21.914], [4.494, 4.679, 20.105], [4.171, 6.568, 15.636], [9.7, 9.2, 19.261], [7.884, 1.173, 23.735], [9.635, 7.564, 23.309], [0.884, 8.859, 23.685], [6.135, 7.567, 23.311], [2.686, 9.383, 17.924], [7.879, 8.858, 23.686], [3.446, 4.934, 17.957], [5.548, 1.299, 14.776], [4.367, 1.671, 13.526], [8.918, 6.597, 13.291], [9.722, 5.98, 14.629], [7.031, 8.403, 13.638], [2.033, 6.979, 17.136], [9.029, 4.585, 15.431], [9.959, 8.984, 15.793], [1.122, 2.349, 19.505], [6.1, 5.888, 18.482], [8.22, 8.01, 12.038], [8.779, 9.71, 12.007], [2.366, 9.916, 12.167], [0.984, 5.4, 14.342], [9.341, 2.839, 17.696], [4.39, 0.693, 17.525], [5.532, 1.758, 16.646], [5.903, 7.163, 14.568], [4.638, 0.648, 12.158], [7.372, 4.842, 10.143], [6.978, 6.613, 15.839], [2.039, 2.097, 15.499], [10.092, 3.522, 16.33], [2.812, 1.195, 14.212]]}, "structure_after_r2SCAN": {"cell_angstrom": [10.5, 10.5, 29.0], "elements": "O Si O O O O Si O O O Si O O O Si O O Si O Si O Si O O O Si O Si Si O Si Si O O O O Si O O O O O Si O O O O O Si Si Si Si O O O O O O O O Si O O Si Si Si O O Si O Si O O Hf O Hf Hf Hf Hf O Hf O Hf Hf O O Hf O Hf O Hf O Hf O O Hf O O O Hf O Hf O O O O O O O O O O Hf O O O O O O O O O O O Hf Hf Hf O Hf O O Hf O O O O Hf O Hf O Hf O O O O Ge O Ge O O O Ti O O Ti O O O O O Ti Ti O O O Ge Ge O", "tags": "010100001001101001000101011101000010001111011110110101011011111010010011112211221221121212112222111112212221122121222111122212211112121112222121111111111111111111111111", "positions_angstrom": [[2.121, 7.28, 5.265], [6.049, 9.176, 9.874], [10.264, 1.556, 8.0], [2.634, 8.813, 14.624], [2.691, 8.242, 7.754], [8.355, 8.876, 6.82], [4.831, 10.38, 6.149], [0.05, 10.174, 6.039], [1.405, 3.424, 12.657], [6.27, 8.581, 8.388], [0.687, 0.964, 6.776], [1.087, 7.95, 12.586], [0.973, 2.552, 10.228], [10.127, 7.461, 5.636], [0.634, 7.186, 11.232], [0.096, 8.623, 8.052], [5.405, 4.219, 6.415], [5.785, 4.574, 9.912], [1.073, 3.748, 7.605], [0.381, 2.865, 8.759], [3.674, 9.359, 5.57], [8.636, 3.853, 10.116], [3.021, 3.514, 5.742], [9.231, 0.79, 19.574], [0.8, 4.905, 5.281], [4.74, 6.052, 18.732], [4.868, 3.385, 13.025], [1.673, 9.228, 13.398], [0.868, 6.426, 5.849], [5.714, 2.913, 10.124], [1.425, 3.586, 6.03], [3.498, 0.993, 8.371], [4.831, 1.484, 5.675], [4.603, 10.494, 7.741], [6.456, 0.267, 9.848], [6.742, 6.724, 6.658], [9.913, 8.779, 6.59], [4.023, 2.496, 7.973], [3.229, 0.792, 9.937], [9.451, 3.807, 11.535], [8.414, 0.645, 14.139], [8.128, 2.352, 9.711], [6.857, 8.356, 6.902], [3.206, 5.368, 13.209], [1.041, 5.654, 11.589], [9.75, 4.063, 9.004], [4.798, 5.138, 11.063], [1.055, 6.288, 7.468], [1.655, 5.002, 12.896], [4.697, 4.936, 12.653], [1.317, 7.613, 8.357], [8.728, 0.756, 12.565], [0.813, 2.128, 5.627], [9.591, 7.371, 10.88], [2.126, 0.716, 7.519], [1.958, 1.609, 17.007], [0.4, 9.854, 14.226], [6.137, 9.443, 5.906], [7.395, 1.512, 11.959], [1.542, 7.508, 9.937], [3.682, 10.36, 11.191], [10.157, 1.466, 12.29], [3.281, 3.63, 15.58], [5.452, 5.758, 7.028], [6.83, 1.72, 10.43], [3.242, 7.932, 6.237], [4.287, 6.706, 6.421], [4.534, 9.144, 10.53], [4.372, 2.923, 6.43], [5.309, 5.519, 8.635], [0.246, 2.818, 11.676], [6.918, 8.224, 10.852], [0.962, 8.024, 19.491], [7.381, 7.66, 17.576], [2.888, 3.98, 21.616], [4.638, 5.394, 22.102], [2.699, 4.097, 19.503], [6.942, 10.176, 14.989], [4.638, 10.642, 22.115], [6.392, 6.506, 21.822], [6.069, 10.425, 18.649], [9.887, 3.977, 21.62], [1.138, 5.392, 22.102], [0.58, 6.574, 18.168], [1.026, 4.798, 17.058], [2.888, 1.254, 21.819], [6.34, 3.548, 19.4], [4.637, 9.268, 23.587], [2.792, 8.799, 19.636], [8.134, 4.019, 23.575], [3.714, 8.608, 16.269], [10.548, 9.714, 17.374], [9.889, 2.726, 23.204], [2.887, 9.228, 21.632], [4.634, 4.022, 23.573], [1.139, 10.64, 22.115], [7.741, 9.253, 18.978], [6.077, 3.566, 17.399], [6.681, 1.68, 19.343], [2.795, 5.545, 15.917], [5.632, 8.773, 17.46], [8.14, 5.392, 22.105], [1.137, 6.826, 23.633], [10.286, 7.352, 15.856], [4.638, 1.583, 23.632], [6.385, 3.982, 21.618], [6.385, 9.23, 21.632], [1.15, 5.418, 19.822], [5.219, 9.062, 14.949], [1.138, 1.582, 23.634], [1.141, 4.021, 23.573], [9.243, 7.277, 18.38], [2.888, 7.973, 23.211], [3.967, 2.612, 19.334], [8.143, 6.826, 23.636], [9.888, 1.249, 21.824], [6.39, 1.255, 21.822], [8.202, 4.073, 19.767], [6.97, 0.762, 16.817], [0.509, 2.741, 15.101], [4.08, 7.389, 19.255], [9.889, 6.504, 21.818], [9.886, 9.226, 21.631], [4.638, 6.827, 23.631], [2.77, 1.115, 18.71], [8.136, 10.64, 22.117], [6.388, 2.73, 23.203], [5.76, 5.897, 13.356], [9.731, 2.686, 19.605], [4.374, 10.364, 19.9], [1.384, 10.482, 19.941], [2.889, 2.731, 23.201], [8.25, 9.108, 16.12], [2.887, 6.506, 21.817], [4.688, 5.016, 20.018], [4.345, 6.74, 15.626], [9.849, 9.44, 19.228], [8.138, 1.581, 23.637], [9.89, 7.972, 23.211], [1.138, 9.268, 23.587], [6.39, 7.975, 23.213], [2.892, 9.644, 17.847], [8.133, 9.266, 23.589], [3.629, 5.189, 17.859], [5.664, 1.432, 14.71], [4.469, 1.776, 13.472], [8.98, 6.683, 13.305], [9.799, 6.14, 14.661], [7.166, 8.556, 13.612], [2.165, 7.201, 17.007], [9.15, 4.77, 15.538], [10.048, 9.207, 15.758], [1.299, 2.657, 19.466], [6.294, 6.145, 18.404], [8.294, 8.092, 12.016], [8.906, 9.775, 11.938], [2.439, 10.001, 12.16], [1.052, 5.542, 14.346], [9.554, 2.891, 17.667], [4.557, 1.012, 17.436], [5.716, 2.047, 16.557], [6.031, 7.302, 14.501], [4.713, 0.742, 12.111], [7.381, 4.878, 10.151], [7.118, 6.793, 15.777], [2.167, 2.278, 15.446], [10.272, 3.702, 16.355], [2.916, 1.341, 14.174]]}, "run_times": ["melt and quench of 2 cells with the learned potential PET-MAD, 64 runs (168 atoms): 2,103 to 5,665 s each on 4 vCPUs (AMD EPYC, Intel Xeon).", "r²SCAN relaxation, 126 runs (168 atoms): 106 to 608 s each on 16 vCPUs (AMD EPYC, Intel Xeon).", "HSE06 single point, 4 runs (168 atoms): 455 to 755 s each on 16 vCPUs (AMD EPYC)."]}